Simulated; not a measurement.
{"formula": "Ba3SrSi8O8N8", "space_group": "P1", "property": "Seebeck coefficient against doping and temperature", "of": {"carriers": "holes"}, "method": {"name": "Boltzmann equation at a constant relaxation time, on r²SCAN's bands with spin–orbit coupling", "program": "The DFT code and BoltzTraP2 26.3.1", "known_error": "In our only tests with gaps over 1 eV in r²SCAN, on three oxides and TiCoSb, whose gaps reach 2.2 eV, it fell short of all 14 measured coefficients, typically by a third. Our checks add no k-points between the lines that a note describes, so a value can occasionally be off by several times what they show, above all where many bands cross near an edge, as in a supercell."}, "notes": ["Each mass is that of one parabolic band with as many holes and the same conductivity or Seebeck coefficient.", "While one sign of carrier conducts, the coefficient depends on how the relaxation time changes with energy, and not on its length. The second set of values has scattering in proportion to the density of states, which in doped crystals missed measurements by more, nearly always falling short, and sometimes had the wrong sign.", "Doping only moves the Fermi level in the static crystal's bands, which is crude at 10²¹ per cm³. Phonon drag and polarons are left out, and whether the crystal can be so doped or so heated isn't calculated.", "The remaining notes are on the crystal's structure and ground state.", "The gap in r²SCAN is typically 20 to 30% too narrow, by our tests."], "caution": "Some of these results are doubtful; see the notes after them.", "structure": {"cell": {"a": 4.805, "b": 5.502, "c": 14.326, "alpha": 88.92, "beta": 89.24, "gamma": 90.03}, "sites": [["Ba", "1a", 0, 0, 0], ["Ba", "1a", 0.0043, 0.5052, 0.4449], ["Ba", "1a", 0.5022, 0.9864, 0.4973], ["Sr", "1a", 0.4815, 0.4734, 0.9388], ["Si", "1a", 0.4417, 0.9837, 0.7758], ["Si", "1a", 0.4461, 0.4908, 0.672], ["Si", "1a", 0.4679, 0.2013, 0.1717], ["Si", "1a", 0.4668, 0.6947, 0.2652], ["Si", "1a", 0.9642, 0.9992, 0.2714], ["Si", "1a", 0.9709, 0.5023, 0.1678], ["Si", "1a", 0.9436, 0.2961, 0.7708], ["Si", "1a", 0.9473, 0.7995, 0.6767], ["O", "1a", 0.0059, 0.0434, 0.3813], ["O", "1a", -0.0123, 0.3685, 0.878], ["O", "1a", 0, 0.8746, 0.5687], ["O", "1a", 0.0348, 0.5503, 0.0585], ["O", "1a", 0.508, 0.1465, 0.0623], ["O", "1a", 0.508, 0.6224, 0.3739], ["O", "1a", 0.4889, 0.913, 0.8842], ["O", "1a", 0.5048, 0.4409, 0.563], ["N", "1a", 0.1136, 0.7202, 0.2409], ["N", "1a", 0.0909, 0.0127, 0.7499], ["N", "1a", 0.1162, 0.2221, 0.1998], ["N", "1a", 0.0933, 0.5143, 0.6971], ["N", "1a", 0.5877, 0.2713, 0.7485], ["N", "1a", 0.5914, 0.7731, 0.7002], ["N", "1a", 0.6164, 0.9776, 0.242], ["N", "1a", 0.619, 0.4806, 0.1941]], "relaxed_in": "r²SCAN", "starting_structure": "a calculated one from the Materials Project"}, "values": {"net_doping_per_cm3": [1e+18, 1e+19, 1e+20, 1e+21], "seebeck_coefficient_microvolt_per_K": {"300 K": [608, 410, 214, 65], "600 K": [693, 495, 299, 129], "900 K": [750, 552, 355, 173]}, "seebeck_coefficient_with_scattering_by_density_of_states_microvolt_per_K": {"300 K": [587, 389, 191, 20], "600 K": [648, 449, 251, 67], "900 K": [693, 495, 297, 110]}, "seebeck_coefficient_by_axis_microvolt_per_K": {"best conducting": {"300 K": [619, 420, 225, 76], "600 K": [709, 511, 315, 144], "900 K": [766, 568, 371, 186]}, "second": {"300 K": [592, 394, 196, 35], "600 K": [656, 458, 260, 79], "900 K": [701, 503, 306, 118]}, "third": {"300 K": [602, 404, 213, 85], "600 K": [753, 555, 364, 230], "900 K": [869, 671, null, null]}}, "conductivity_over_relaxation_time_1e18_per_ohm_m_s": {"300 K": [0.0079, 0.079, 0.77, 5.8], "600 K": [0.0064, 0.064, 0.63, 5.2], "900 K": [0.0053, 0.052, 0.52, 4.5]}, "conductivity_over_relaxation_time_by_axis_1e18_per_ohm_m_s": {"best conducting": {"300 K": [0.015, 0.15, 1.4, 13], "600 K": [0.013, 0.13, 1.3, 12], "900 K": [0.012, 0.12, 1.2, 11]}, "second": {"300 K": [0.009, 0.09, 0.84, 4.5], "600 K": [0.006, 0.059, 0.56, 3.6], "900 K": [0.004, 0.04, 0.38, 2.7]}, "third": {"300 K": [4.9e-05, 0.00048, 0.0046, 0.035], "600 K": [4.5e-05, 0.00045, 0.0045, 0.048], "900 K": [5.7e-05, 0.00057, null, null]}}, "fermi_level_below_the_valence_band_top_eV": {"300 K": [-0.13, -0.07, 0.0, 0.12], "600 K": [-0.31, -0.19, -0.07, 0.09], "900 K": [-0.51, -0.33, -0.15, 0.06]}, "conductivity_mass_in_electron_masses": {"300 K": [3.6, 3.6, 3.7, 4.9], "600 K": [4.4, 4.4, 4.5, 5.4], "900 K": [5.4, 5.4, 5.5, 6.2]}, "seebeck_mass_in_electron_masses": {"300 K": [2.4, 2.4, 2.3, 2.2], "600 K": [2.3, 2.3, 2.3, 2.5], "900 K": [2.4, 2.4, 2.4, 2.5]}, "highest_power_factor_over_relaxation_time_1e10_W_per_m_K2_s": {"300 K": 3.7, "600 K": 8.7, "900 K": 14}, "doping_at_that_power_factor_per_cm3": {"300 K": 2e+20, "600 K": 8e+20, "900 K": 1e+21}, "seebeck_coefficient_at_that_power_factor_microvolt_per_K": {"300 K": 168, "600 K": 143, "900 K": 173}, "gap_of_these_bands_eV": 4.4}, "ground_state": {"method": "r²SCAN", "program": "dft", "energy_above_hull_meV_per_atom": 3, "magnetic_order": "none"}, "notes_on_the_results": {"notes": ["The bands have a gap of 4.40 eV, against a gap of 4.40 eV without spin–orbit coupling.", "The sums count the calculated bands' states within 1.2 eV of the band edges, with BoltzTraP2's limit on the Fermi function's argument (fd._FD_XMAX) set to 60. For the second set, our script finds the mean squared velocity at each energy in bins of 0.005 meV, on up to eight randomly shifted k-meshes.", "BoltzTraP2 interpolated the bands from 946 k-points that symmetry leaves distinct, and misses further points near the edges by about 1 meV. The crystal's lattice planes lie up to 14.3 Å apart, so each k-point near a band edge was put on a line of 16 across the zone, at right angles to those planes. As a check, the sums were repeated with lines of half as many, and with a Fourier series that is smoother from one line to the next, each time with other random shifts. That changes the given tables of Seebeck coefficients and conductivities by 5% or less, with a coefficient's size taken as at least 86 μV/K and at most 500. Any that it changes by over 5%, or doesn't give, is null, as is an axis's coefficient wherever its conductivity is. So is any mass or power factor that rests on one, or itself changes by over 10%, or whose best doping isn't settled.", "The values without an axis are for grains of all orientations side by side. In so low a symmetry the axes are the conductivity's principal ones, which are found anew at each doping and temperature. It can conduct under 5% as well along the third as it does at best, so the coefficient there is of little use.", "The highest power factor is sought among the dopings of 10¹⁷ to 10²¹ per cm³ that give the coefficient the carriers' own sign, and leave the Fermi level within 0.5 eV of the gap. At 900 K it is still rising at one of those limits."]}, "run_times": {"this_property": ["r²SCAN+SOC single point with band energies, 3 runs (28 atoms, 24 k-points): from 1.9 min (bands at 51 k-points) to 4.4 min (bands at 106 k-points) on 16 vCPUs (Intel Xeon), summing to 8.4 min.", "r²SCAN+SOC single point with band energies, 3 runs (28 atoms, 24 k-points): from 7.4 min (bands at 237 k-points) to 11 min (bands at 236 k-points) on 16 vCPUs (Intel Xeon), summing to 28 min.", "BoltzTraP2, band interpolation and Boltzmann transport, 3 runs (28 atoms, 24 bands): from 27 s (474 irreducible k-points) to 69 s (946 irreducible k-points) on 4 vCPUs (AMD EPYC), summing to 2.7 min.", "Together these used 9.8 vCPU-hours."]}}